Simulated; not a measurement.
{"formula": "MoN", "space_group": "P6_3/mmc", "property": "vacancy", "of": {"defect": "Mo vacancy", "charge": 0}, "method": {"name": "r²SCAN supercell, relaxed in a fixed cell", "program": "dft", "known_error": "In 25 pure metals the vacancy's energy was 0.3 eV from the measured one on average and up to 1.1 eV off; no alloy or metallic compound was checked, and of magnetic compounds only two oxides, whose O vacancies were 0.3 and 0.9 eV too high."}, "notes": ["The remaining notes are on the crystal's structure and ground state.", "A measured crystal that otherwise matches it is reported with a distortion to a lower symmetry, which the calculated one lacks."], "caution": "The crystal's structure or ground state is in some doubt; see the notes after the results.", "structure": {"cell": {"a": 2.847, "c": 5.673}, "sites": [["Mo", "2a", 0, 0, 0], ["N", "2c", "1/3", "2/3", 0.25]], "relaxed_in": "r²SCAN", "starting_structure": "a calculated one from the Materials Project"}, "values": {"formation_energy_with_its_atom_put_in_its_element_eV": null, "element_as": null, "change_of_net_moment_muB": null}, "ground_state": {"method": "r²SCAN", "program": "dft", "energy_above_hull_meV_per_atom": 60, "magnetic_order": "none"}, "notes_on_the_results": {"notes": ["Its energy isn't settled. The crystal itself has a lower form, into which the defect lets it relax. With the atom put back, the supercell of 64 atoms relaxes to 4 meV per atom under the crystal, or 0.24 eV in all. There Mo has moved furthest, by 0.10 Å, and to within 0.1 Å the space group is Pmna. In a metal, so small a gain may come from the sampling of k-points. In a supercell of 64 atoms that repeats every 9.4 Å, the calculation gave 0.67 eV for the vacancy, against bcc Mo (space group Im-3m). The vacancy is set against the supercell relaxed without it, which lies 0.24 eV under the undistorted crystal. A lone vacancy's energy in this crystal may be very different, so nothing here counts as a value. A learned potential (PET-OMat) finds the crystal itself ready to distort, as DFT does, so DFT started from the undistorted crystal. Other minima weren't looked for, and one may be lower.", "The remaining notes are on the crystal's structure and ground state.", "Another structure of this formula, a measured one (COD 1532798) in space group P6_3mc, lies 27 meV per atom below the crystal."]}, "run_times": {"this_property": ["The learned potential PET-OMat, relaxations of a supercell with a vacancy (63 atoms, 1 defect position): 27 s on 16 vCPUs (AMD EPYC).", "r²SCAN relaxation in a fixed cell, 2 runs (3×3×3 k-mesh): 26 s (64 atoms, 5 steps) and 48 s (63 atoms, 9 steps) on 16 vCPUs (AMD EPYC).", "r²SCAN single point, 4 runs: from 35 s (63 atoms, 3×3×3 k-mesh, spin-polarised) to 1.7 min (63 atoms, 6×6×6 k-mesh) on 16 vCPUs (AMD EPYC), summing to 4.3 min.", "r²SCAN single point, 2 runs (4 atoms): 6 s (432 k-points) and 14 s (3,456 k-points) on 4 vCPUs (AMD EPYC).", "Together these used 97 vCPU-minutes.", "Its runs, timed or not, include those on the perfect crystal, but not any shared ones behind its element's energy."]}}